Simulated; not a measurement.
{"formula": "Ba2TbSbO6", "space_group": "Fm-3m", "property": "Seebeck coefficient against doping and temperature", "of": {"carriers": "holes"}, "method": {"name": "Boltzmann equation at a constant relaxation time, on r²SCAN's bands with spin–orbit coupling", "program": "VASP 6.6.1 and BoltzTraP2 26.3.1", "known_error": "In our only tests with gaps over 1 eV in r²SCAN, on three oxides and TiCoSb, whose gaps reach 2.2 eV, it fell short of all 14 measured coefficients, typically by a third."}, "notes": ["The bands are VASP's, with its own PAW files, since our DFT code can't give spin–orbit coupling with the PAW files that we made to hold 4f in the core. So their gap without the coupling can differ from the ground state's.", "BoltzTraP2 interpolated the bands from 69 k-points that symmetry leaves distinct, and misses further points near the edges by about 1 meV.", "Each mass is that of one parabolic band with as many holes and the same conductivity or Seebeck coefficient.", "While one sign of carrier conducts, the coefficient depends on how the relaxation time changes with energy, and not on its length. The second set of values has scattering in proportion to the density of states, which in doped crystals missed measurements by more, nearly always falling short, and sometimes had the wrong sign.", "Doping only moves the Fermi level in the static crystal's bands, which is crude at 10²¹ per cm³. Phonon drag and polarons are left out, and whether the crystal can be so doped or so heated isn't calculated.", "The remaining notes are on the crystal's structure and ground state.", "Tb is calculated as trivalent, with its 4f electrons held in the core, so their moment and levels are left out. Its PAW file is pslibrary's, regenerated with an added f projector that was set by agreement with VASP.", "Tb's filled 4f level can really lie above the anions' bands, and narrow the gap greatly.", "The gap in r²SCAN is usually too narrow, unless a real 4f level lies inside it.", "The ground state's values with spin–orbit coupling are our DFT code's without it, plus the changes that VASP finds in r²SCAN, since our DFT code can't add it with our PAW files that hold 4f electrons in the core."], "caution": "Some of these results are doubtful; see the notes after them.", "values": {"net_doping_per_cm3": [1e+18, 1e+19, 1e+20, 1e+21], "seebeck_coefficient_microvolt_per_K": {"300 K": [751, 553, 356, 168], "600 K": [818, 620, 422, 224], "900 K": [849, 651, 452, 254]}, "seebeck_coefficient_with_scattering_by_density_of_states_microvolt_per_K": {"300 K": [692, 494, 302, 144], "600 K": [793, 595, 397, 206], "900 K": [830, 631, 433, 236]}, "conductivity_over_relaxation_time_1e18_per_ohm_m_s": {"300 K": [0.012, 0.12, 1.2, 12], "600 K": [0.012, 0.12, 1.2, 11], "900 K": [0.011, 0.11, 1.1, 10]}, "fermi_level_below_the_valence_band_top_eV": {"300 K": [-0.16, -0.1, -0.03, 0.04], "600 K": [-0.37, -0.25, -0.13, 0.0], "900 K": [-0.6, -0.42, -0.24, -0.05]}, "conductivity_mass_in_electron_masses": {"300 K": [2.3, 2.3, 2.3, 2.3], "600 K": [2.4, 2.4, 2.4, 2.5], "900 K": [2.7, 2.7, 2.7, 2.7]}, "seebeck_mass_in_electron_masses": {"300 K": [7.3, 7.4, 7.4, 7.2], "600 K": [6.2, 6.2, 6.2, 5.9], "900 K": [5.2, 5.2, 5.2, 5.0]}, "highest_power_factor_over_relaxation_time_1e10_W_per_m_K2_s": {"300 K": 34, "600 K": 58, "900 K": 66}, "doping_at_that_power_factor_per_cm3": {"300 K": 1e+21, "600 K": 1e+21, "900 K": 1e+21}, "seebeck_coefficient_at_that_power_factor_microvolt_per_K": {"300 K": 168, "600 K": 224, "900 K": 254}, "gap_of_these_bands_eV": 4.68}, "structure": {"cell": {"a": 8.458}, "sites": [["Ba", "8c", 0.25, 0.25, 0.25], ["Tb", "4a", 0, 0, 0], ["Sb", "4b", 0.5, 0.5, 0.5], ["O", "24e", 0.2646, 0, 0]], "relaxed_in": "r²SCAN", "starting_structure": "a measured one from the Crystallography Open Database"}, "ground_state": {"method": "r²SCAN", "program": "our DFT code", "energy_above_hull_meV_per_atom": 0, "magnetic_order_without_4f_moments": "none"}, "notes_on_the_results": {"notes": ["The bands have a gap of 4.68 eV, against a gap of 4.69 eV without spin–orbit coupling. The 4f electrons of Tb are held in the core. That leaves out their moments, which would scatter the carriers, and their levels, which may lie in the gap and trap them.", "Within 0.3 eV of their top, the valence bands have maxima at Γ (one valley, shared by 2 bands) and at Γ (one valley, 0.02 eV lower).", "The highest power factor is sought among the dopings of 10¹⁷ to 10²¹ per cm³ that give the coefficient the carriers' own sign, and leave the Fermi level within 0.5 eV of the gap. At 300, 600 and 900 K it is still rising at one of those limits."]}, "run_times": {"this_property": ["VASP, r²SCAN single point, 2 runs (10 atoms): 56 s (3×3×3 k-mesh, light settings) and 95 s (5×5×5 k-mesh) on 4 vCPUs (AMD EPYC).", "VASP, r²SCAN single point with band energies (10 atoms, 4×4×4 k-mesh, bands at 34 k-points): 3.3 min on 4 vCPUs (AMD EPYC).", "VASP, r²SCAN+SOC single point with band energies, 3 runs (10 atoms, 4×4×4 k-mesh): from 9.2 min (bands at 10 k-points) to 28 min (bands at 63 k-points) on 4 vCPUs (AMD EPYC), summing to 52 min.", "BoltzTraP2, band interpolation and Boltzmann transport (10 atoms, 28 bands, 69 irreducible k-points): 9 s on 4 vCPUs (AMD EPYC).", "BoltzTraP2, band interpolation and search for valleys (10 atoms, 28 bands, 69 irreducible k-points): 3 s on 4 vCPUs (AMD EPYC).", "Together these used 3.9 vCPU-hours."]}}